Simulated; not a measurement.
{"kind": "a ferroelectric domain wall's energy and its barrier to moving", "material": "ZrO₂", "phase": "the polar orthorhombic phase (Pca2₁), with its long axis a, its polar and spacer layers of oxygen stacked along b, and its polar axis c. Its non-polar parent is taken as the cubic fluorite", "condition": "a bulk crystal strained across its polar axis, by −3% along a and 0% along b, with c relaxed, as in a film", "wall": "180° wall on (010), with the tetragonal pattern kept and the polar layers shifted by half a cell", "domains": "B is A under the operation (a,−b,−c) about a cation's site of the cubic fluorite. The tetragonal pattern is the oxygen columns' alternating shift along a.", "route": "As the wall moves, each oxygen stays within its own tetrahedron of cations.", "method": "Plane-wave PAW DFT at 0 K, with no applied field and no zero-point energy, in our DFT code, whose builds are named with the runs below. The main method is r²SCAN+rVV10, on whose forces the structures were relaxed. The periodic cell has 132 sites and two walls, and is 56 Å long. Its first two vectors are the single domain's, and its third was free, under that domain's own stress, so that the energies are enthalpies. The two domains were joined at a plane and relaxed, from 1 start. The learned potential PET-MAD then relaxed 15 shaken or shifted copies of one wall, and DFT tried 1 of the other forms that it found. The step is a climbing elastic band of 7 images, on which one wall moves by 5.06 Å to its next like place, everywhere at once. PET-MAD relaxed 6 starting paths, and DFT 2 of them, with steps that the potential proposed. For those starts and steps, a rough term for long-range electric fields was added to the potential. All that was done again in r²SCAN and PBEsol, each from its own relaxed crystal. The values in LDA and HSE06 are single points on the main method's structures, stretched to each one's own lattice, which tend to agree better than separate relaxations would. Our DFT code's energies are on a 4×4×1 k-mesh through Γ, where the relaxations had it shifted, at a cutoff of 540 eV (510 in HSE06). Its search for lower electronic states was on for each of those points, which were closed shells, without spin. A real wall moves far more easily, by small nuclei and with the help of heat.", "numerical_checks": "In a few early wurtzites and PbTiO₃, VASP's wall energies and barriers on the same structures lay within 3% of these. In 19 walls a search three times as wide changed no energy by over 0.1%, and lowered no barrier by over 3.4 mJ/m² (7%). In short cells of 17 wurtzites and PbTiO₃ the RPA's wall energies lay 3 to 14% over r²SCAN's, and its barriers within 9%. In AgI, CuI and CuBr its energies were 25 to 290% higher, and its barriers up to 41%. In nine fluorites its energies lay within 3%, but for the Pbca wall's, which were about 10 mJ/m² (35 to 71%) lower, and its barriers were up to 54% higher. In longer cells GaN's values moved by under 1%, and the energy and barrier of PbTiO₃'s 90° wall by 1.5 and 11%.", "series": ["The 180° wall on (010), with the tetragonal pattern kept and the polar layers shifted by half a cell, moving so that each oxygen stays within its own tetrahedron of cations, in bulk ZrO₂ that is strained across its polar axis, changing the strain along a"], "lab_check": "No measured wall energy, barrier or binding energy was found for HfO₂ or ZrO₂, so these values are unchecked. Of the first twelve 180° walls calculated in Hf₀.₅Zr₀.₅O₂, the main method's lowest is the one that is locally Pbca, which is the one that has been imaged (PMC8814215). That is a weak test, since earlier calculations agree. A preprint's line scans find more La at two of HfO₂'s walls than in the domains (arXiv:2603.15041), and our mark, set beforehand, was that La paired with a vacancy binds by over 0.05 eV at more than half of the walls. It does so at four of the six that were calculated, one of them by only 0.07 eV, and the other two give no binding, since the vacancy hops. That too is weak, as it tests only a sign, and our rule for telling a hop was settled after those runs.", "wall_energy_mJ_per_m2": {"r²SCAN+rVV10": 236.8, "r²SCAN": 247.5, "PBEsol": 214.2, "LDA": 156.0, "HSE06": 235.4}, "energy_of_the_higher_form_that_the_plain_join_relaxed_to_mJ_per_m2": {"r²SCAN+rVV10": 255.9, "LDA": 222.4, "HSE06": 238.3}, "barrier_to_one_step_mJ_per_m2": {"r²SCAN+rVV10": 27.5, "r²SCAN": 21.1, "PBEsol": 26.1, "LDA": 9.8, "HSE06": 30.5}, "agreement": "The methods agree on the sign of the wall's energy, and span 37% of the largest value. The methods agree on the sign of the barrier, and span 68% of the largest value.", "frame": "The wall lies in the xy plane, with the domain A above it and B below, and a step moves it upwards, so that B grows. From the non-polar parent, A's cations are shifted against its anions towards +x, and B's towards −x, and at a 90° wall both towards +z as well. A row is a line of atoms along x.", "in_r²SCAN+rVV10": {"single_domain": {"lattice_Å": {"a": 5.113, "b": 5.06, "c": 5.132}, "tensile_stress_GPa": {"a": -11.3, "b": -3.8, "c": 0.0}, "change_of_polarisation_as_the_wall_passes_by_Berry_phases_µC_per_cm2": 115.8}, "expansion_across_the_wall_pm": 3, "offset_of_A's_cation_lattice_from_B's_along_x_and_y_pm": [-2, 0], "rows_across_the_wall": {"columns": "element, height above the wall (Å), shift along x (Å) from the middle of its four cations in the cubic parent", "rows": ["O -8.9 0.022", "O -8.9 0.020", "O -6.4 0.449", "O -6.4 0.512", "O -3.8 0.090", "O -3.8 -0.014", "O -1.3 0.008", "O -1.3 0.068", "O 1.2 -0.010", "O 1.2 -0.069", "O 3.8 -0.090", "O 3.8 0.013", "O 6.3 -0.451", "O 6.3 -0.514", "O 8.8 -0.021", "O 8.8 -0.019"]}, "bonds_and_charges": {"about": "An ion's neighbours are the counter-ions within 1.27 times the mean of its three shortest bonds.", "in_a_domain": {"Zr": {"ions_by_number_of_neighbours": {"7": 4}, "shortest_mean_longest_bond_Å": [2.032, 2.146, 2.238], "least_and_most_Bader_charge": [2.69, 2.69]}, "O": {"least_and_most_Bader_charge": [-1.35, -1.34]}}, "within_2.9_Å_of_the_wall": {"Zr": {"ions_by_number_of_neighbours": {"8": 6}, "shortest_mean_longest_bond_Å": [2.07, 2.217, 2.439], "least_and_most_Bader_charge": [2.7, 2.7]}, "O": {"least_and_most_Bader_charge": [-1.36, -1.34]}}, "the_same_at_the_top_of_the_step": {"O": {"least_and_most_Bader_charge": [-1.36, -1.34]}, "Zr": {"ions_by_number_of_neighbours": {"8": 4}, "shortest_mean_longest_bond_Å": [2.068, 2.216, 2.41], "least_and_most_Bader_charge": [2.7, 2.7]}}}, "step": {"wall's_area_in_the_cell_Å2": 26.2, "images'_energies_meV": [0, 19, 40, 44, 12, 45, 41, 19, 1], "share_of_the_step's_dipole_by_formal_charges": [0.0, 0.11, 0.2, 0.25, 0.5, 0.75, 0.81, 0.89, 1.0], "furthest_move": "O, by 0.62 Å", "order": "The cell's 4 moving rows go one after another."}}, "in_r²SCAN": {"lattice_Å": {"a": 5.127, "b": 5.072, "c": 5.144}, "tensile_stress_GPa": {"a": -11.0, "b": -3.6, "c": 0.0}, "change_of_polarisation_as_the_wall_passes_by_Berry_phases_µC_per_cm2": 112.8}, "in_PBEsol": {"lattice_Å": {"a": 5.099, "b": 5.05, "c": 5.122}, "tensile_stress_GPa": {"a": -10.9, "b": -3.7, "c": 0.0}, "change_of_polarisation_as_the_wall_passes_by_Berry_phases_µC_per_cm2": 116.7}, "band_edges": {"about": "On the k-mesh, with the potentials lined up in the middles of the domains.", "r²SCAN+rVV10": {"gap_of_a_single_domain_eV": 4.429, "gap_of_the_cell_with_walls_eV": 4.337, "shifts_of_its_valence_and_conduction_edges_eV": [0.05, -0.04]}, "HSE06": {"gap_of_a_single_domain_eV": 5.567, "gap_of_the_cell_with_walls_eV": 5.474, "shifts_of_its_valence_and_conduction_edges_eV": [0.06, -0.03]}}, "structure_in_r²SCAN+rVV10": {"about": "The atoms within 5.5 Å of the plane where the domains were joined, in Å.", "cell": [[5.132, 0.0, 0.0], [0.0, 5.113, 0.0], [-0.024, 0.0, 55.741]], "atoms": ["Zr -0.007 0.025 -5.062", "Zr 2.560 2.521 -5.061", "O 1.288 1.048 -3.811", "O 3.855 1.499 -3.811", "O 1.349 3.584 -3.760", "O 3.915 4.075 -3.760", "Zr 0.002 2.575 -2.531", "Zr 2.568 -0.029 -2.531", "O 1.279 1.499 -1.251", "O 3.845 1.048 -1.251", "O 1.220 4.075 -1.303", "O 3.786 3.585 -1.303", "Zr 0.009 0.025 -0.001", "Zr 2.576 2.522 -0.001", "O 1.165 1.118 1.348", "O 3.731 1.428 1.348", "O 1.268 3.634 1.172", "O 3.834 4.026 1.172", "Zr -0.066 2.655 2.465", "Zr 2.501 -0.109 2.465", "O 0.798 1.819 4.102", "O 3.364 0.728 4.102", "O 0.735 4.386 3.484", "O 3.301 3.274 3.484", "Zr -0.003 0.134 5.150", "Zr 2.563 2.413 5.150"]}, "run_times": ["r²SCAN+rVV10 relaxation of the unit cell in our DFT code, with starts or steps proposed by the learned potential PET-MAD, and its Berry phases, 2 runs (12 atoms): 42 to 50 s each on 8 vCPUs (AMD EPYC).", "r²SCAN+rVV10 relaxations and elastic bands of a clean wall in our DFT code, with starts or steps proposed by the learned potential PET-MAD and a rough term for long-range fields (132 atoms): 6,209 s on 16 vCPUs (Intel Xeon).", "r²SCAN+rVV10 single points in our DFT code, with a search for lower electronic states (132 atoms): 1,039 s on 16 vCPUs (Intel Xeon).", "LDA relaxation of the unit cell in our DFT code, with starts or steps proposed by the learned potential PET-MAD, and its Berry phases, 2 runs (12 atoms): 42 to 82 s each on 8 vCPUs (AMD EPYC, Intel Xeon).", "LDA single points in our DFT code, with a search for lower electronic states (132 atoms): 648 s on 16 vCPUs (Intel Xeon).", "HSE06 relaxation of the unit cell in our DFT code, with starts or steps proposed by the learned potential PET-MAD, 2 runs (12 atoms): 51 to 132 s each on 8 vCPUs (AMD EPYC, Intel Xeon).", "HSE06 single points in our DFT code, with a search for lower electronic states (132 atoms): 3,732 s on 32 vCPUs (Intel Xeon).", "r²SCAN relaxation of the unit cell in our DFT code, with starts or steps proposed by the learned potential PET-MAD, and its Berry phases, 2 runs (12 atoms): 49 s each on 8 vCPUs (AMD EPYC).", "r²SCAN relaxations and elastic bands of a clean wall in our DFT code, with starts or steps proposed by the learned potential PET-MAD and a rough term for long-range fields (132 atoms): 3,500 s on 16 vCPUs (Intel Xeon 6975P-C).", "r²SCAN single points in our DFT code, with a search for lower electronic states (132 atoms): 2,226 s on 16 vCPUs (Intel Xeon).", "PBEsol relaxation of the unit cell in our DFT code, with starts or steps proposed by the learned potential PET-MAD, and its Berry phases, 2 runs (12 atoms): 49 to 51 s each on 8 vCPUs (AMD EPYC).", "PBEsol relaxations and elastic bands of a clean wall in our DFT code, with starts or steps proposed by the learned potential PET-MAD and a rough term for long-range fields (132 atoms): 3,128 s on 16 vCPUs (AMD EPYC).", "PBEsol single points in our DFT code, with a search for lower electronic states (132 atoms): 508 s on 16 vCPUs (AMD EPYC)."]}